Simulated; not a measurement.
{"formula": "TlIF4", "space_group": "C2/c", "property": "spin–orbit splittings at the band edges", "method": {"name": "r²SCAN with spin–orbit coupling", "program": "dft", "known_error": "In our tests on 11 semiconductors with no atom heavier than tellurium, r²SCAN's split-off energies were typically 5% under the measured ones (in Carrier and Wei, arXiv:cond-mat/0403409), while its gaps are usually too narrow, and its spin splittings have had only one test against measurement (Sakano et al., arXiv:1205.3005)."}, "notes": ["The bands, and so the gap, were made self-consistent with spin–orbit coupling, with no atom moved.", "The crystal has an inversion, which with time reversal keeps every level twofold, so no band's spins are split.", "Coordinates of k are in the reciprocal axes of the conventional cell.", "The remaining notes are on the crystal's structure and ground state.", "The gap of a halide in r²SCAN is typically 25 to 35% too narrow, by our tests."], "caution": "The crystal's structure or ground state is in some doubt; see the notes after the results.", "structure": {"cell": {"a": 13.175, "b": 4.484, "c": 9.19, "beta": 103.6}, "sites": [["Tl", "4e", 0, 0.0911, 0.25], ["I", "4c", 0.25, 0.25, 0], ["F", "8f", 0.131, 0.0203, 0.0557], ["F", "8f", 0.1404, 0.4523, 0.8353]], "relaxed_in": "r²SCAN", "starting_structure": "a calculated one from the Alexandria database"}, "values": {"r²SCAN_gap_without_the_coupling_eV": 3.32, "r²SCAN_gap_with_the_coupling_eV": 3.24, "valence_top_at": "near k = (0, 0.47, 0)", "conduction_bottom_at": "Γ", "valence_spin_splitting_meV": 0, "valence_spin_splitting_coefficient_α_eV_Å": 0, "conduction_spin_splitting_meV": 0, "conduction_spin_splitting_coefficient_α_eV_Å": 0}, "ground_state": {"method": "r²SCAN", "program": "dft", "energy_above_hull_meV_per_atom": 66, "magnetic_order": "none"}, "notes_on_the_results": {"notes": ["Without the coupling, neither edge is a threefold level that lies clear of the other bands, so no split-off energy is given.", "The remaining notes are on the crystal's structure and ground state.", "The crystal's relaxation moved far from the starting structure."]}, "run_times": {"this_property": ["r²SCAN+SOC single point with band energies (12 atoms, 36 k-points, with a search for the band edges over many further k-points): 19 s on 16 vCPUs (Intel Xeon)."]}}